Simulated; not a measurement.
{"formula": "Co2PtTe6", "space_group": "P-31m", "property": "plasma frequency and Fermi velocity", "method": {"name": "r²SCAN+rVV10", "program": "The DFT code and BoltzTraP2 26.3.1", "known_error": "In our tests on 28 metals, its plasma frequencies missed the measured ones by 13% in the median and were mostly too high, most of all in the magnets Fe and FeSn, at 1.7 and 2.6 times the measured."}, "notes": ["BoltzTraP2 interpolated the bands from 344 irreducible k-points. The sums over the Fermi surface are at 300 K, without spin–orbit coupling. The plasma frequency is Drude's, unscreened. All electrons are taken to have one mean free path λ, which isn't calculated. Correlations that make electrons heavier are left out."], "values": {"plasma_frequency_eV": 4.34, "rms_fermi_velocity_1e5_m_per_s": 6.5, "resistivity_times_mean_free_path_1e-16_ohm_m2": 18.3, "lowest_plasma_frequency_eV": 3.39, "highest_plasma_frequency_eV": 4.74, "resistivity_times_mean_free_path_along_best_axis_1e-16_ohm_m2": 15.4, "resistivity_times_mean_free_path_along_worst_axis_1e-16_ohm_m2": 29.4}, "structure": {"cell": {"a": 6.702, "c": 5.396}, "sites": [["Co", "2c", "1/3", "2/3", 0], ["Pt", "1a", 0, 0, 0], ["Te", "6k", 0.3483, 0, 0.2434]], "relaxed_in": "r²SCAN+rVV10", "starting_structure": "a calculated one from the Alexandria database"}, "ground_state": {"method": "r²SCAN+rVV10", "program": "dft", "energy_above_hull_meV_per_atom": 11, "magnetic_order": "none"}, "notes_on_the_results": {"notes": ["The plasma frequency is 4.74 eV in the ab plane and 3.39 along c, with a root mean square of 4.34. On their own k-mesh, these sums have 0.40 states per eV and atom at the Fermi level.", "The resistivity times λ is 15.4 × 10⁻¹⁶ Ω m² in the ab plane and 29.4 along c, with a harmonic mean of 18.3."]}, "run_times": {"this_property": ["r²SCAN+rVV10 single point with band energies, 5 runs (9 atoms, 288 k-points): from 9 s (bands at 56 k-points) to 25 s (bands at 320 k-points) on 16 vCPUs (AMD EPYC), summing to 95 s.", "BoltzTraP2, band interpolation and Boltzmann transport, 3 runs (9 atoms, 4 bands): from 4 s (344 irreducible k-points) to 5 s (138 irreducible k-points) on 4 vCPUs (AMD EPYC), summing to 14 s.", "Together these used 26 vCPU-minutes."]}}